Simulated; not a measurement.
{"formula": "Ag2BiAuCl6", "space_group": "P1", "property": "electric field gradients and quadrupole couplings", "method": {"name": "r²SCAN+rVV10", "program": "dft", "known_error": "These runs use's own PAW data, which differ from the ground state's."}, "notes": ["Spin–orbit coupling is left out, which can move the gradients at and beside Bi and Au. In our tests it moved some heavy elements' by next to nothing, and Bi's in Bi₂Se₃ by over half.", "The remaining notes are on the crystal's structure and ground state.", "r²SCAN+rVV10 puts Cu's and Ag's filled d levels too high, so such a compound's gap is typically 1 to 2 eV too narrow, and can close.", "With spin–orbit coupling a gap in r²SCAN+rVV10 is usually too narrow, so it needn't be nearer the real one than the gap without."], "caution": "Some of these results are doubtful; see the notes after them.", "structure": {"cell": {"a": 6.761, "b": 7.157, "c": 7.021, "alpha": 105.54, "beta": 116.04, "gamma": 104.48}, "sites": [["Ag", "1a", 0, 0, 0], ["Ag", "1a", 0.2844, 0.5848, 0.8992], ["Bi", "1a", 0.959, 0.5077, 0.2731], ["Au", "1a", 0.4627, 0.0032, 0.2731], ["Cl", "1a", -0.0546, 0.2979, 0.8751], ["Cl", "1a", 0.1716, 0.2883, 0.4658], ["Cl", "1a", 0.4225, 0.8197, 0.4865], ["Cl", "1a", 0.4977, 0.1837, 0.0546], ["Cl", "1a", 0.7294, 0.7312, 0.0602], ["Cl", "1a", 0.9376, 0.6859, 0.6438]], "relaxed_in": "r²SCAN+rVV10", "starting_structure": "a calculated one from the Alexandria database"}, "values": {"sites": {"Ag1": {"Vzz_1e21_V_per_m2": 5.76, "asymmetry": 0.98}, "Ag2": {"Vzz_1e21_V_per_m2": -7.96, "asymmetry": 0.4}, "Bi": {"Vzz_1e21_V_per_m2": 16.6, "asymmetry": 0.31, "Vzz_axis": "towards a neighbouring Cl", "isotope": "209Bi", "quadrupole_coupling_size_MHz": 169, "highest_NQR_line_MHz": 27.9}, "Au": {"Vzz_1e21_V_per_m2": -33.0, "asymmetry": 0.36, "isotope": "197Au", "quadrupole_coupling_size_MHz": 436, "highest_NQR_line_MHz": 223}, "Cl1": {"Vzz_1e21_V_per_m2": -6.55, "asymmetry": 0.27, "isotope": "35Cl", "quadrupole_coupling_size_MHz": 12.9, "highest_NQR_line_MHz": 6.54}, "Cl2": {"Vzz_1e21_V_per_m2": -9.84, "asymmetry": 0.86, "isotope": "35Cl", "quadrupole_coupling_size_MHz": 19.4, "highest_NQR_line_MHz": 10.8}, "Cl3": {"Vzz_1e21_V_per_m2": 15.9, "asymmetry": 0.88, "isotope": "35Cl", "quadrupole_coupling_size_MHz": 31.4, "highest_NQR_line_MHz": 17.6}, "Cl4": {"Vzz_1e21_V_per_m2": 16.4, "asymmetry": 0.73, "isotope": "35Cl", "quadrupole_coupling_size_MHz": 32.5, "highest_NQR_line_MHz": 17.6}, "Cl5": {"Vzz_1e21_V_per_m2": -11.7, "asymmetry": 0.25, "isotope": "35Cl", "quadrupole_coupling_size_MHz": 23.0, "highest_NQR_line_MHz": 11.6}, "Cl6": {"Vzz_1e21_V_per_m2": 11.7, "asymmetry": 0.68, "isotope": "35Cl", "quadrupole_coupling_size_MHz": 23.2, "highest_NQR_line_MHz": 12.4}}}, "ground_state": {"method": "r²SCAN+rVV10", "program": "dft", "energy_above_hull_meV_per_atom": 55, "magnetic_order": "none"}, "notes_on_the_results": {"notes": ["The gradients are for atoms at rest. Vzz is the tensor's principal value of largest size. A coupling is the size of eQVzz/h, for the isotope's tabulated quadrupole moment Q (Stone, IAEA, INDC(NDS)-0833, 2021, and for Bi arXiv:2503.19488). A site's number counts its element's sites in the structure's order.", "By Löwdin's projections in the DFT code, Bi's p orbital along the axis of Vzz holds 0.60 electrons, and the two across it 0.62 each on average. These counts move charge from anions to cations, so they compare only between sites with like neighbours, and to about 0.03 electron. In our tests an imbalance of under 0.2 electron followed the gradient poorly.", "The gradient at Au is less sure than the known error says. Those of linear gold(I) were 11 to 38% too small, and those of square-planar gold(III) up to 1.9 mm/s off, most of all where the measured one is near zero.", "Where the asymmetry is near 1, Vzz's sign and axis say little.", "The remaining notes are on the crystal's structure and ground state.", "The crystal's relaxation moved far from the starting structure."]}, "run_times": {"this_property": ["r²SCAN+rVV10 single point with electric field gradients (10 atoms, 150 k-points): 1.9 min on 4 vCPUs (Intel Xeon).", "r²SCAN+rVV10 single point (10 atoms, 150 k-points): 25 s on 16 vCPUs (Intel Xeon).", "Together these used 14 vCPU-minutes."]}}